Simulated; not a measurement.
{"formula": "BaAg2Ta2O7", "space_group": "I4/mmm", "property": "relaxed structure and formation energy", "method": {"name": "r²SCAN", "program": "dft", "known_error": "On oxides and halides in our tests, it missed measured formation enthalpies by 0.07 eV per atom and volumes by 1% on average. Its competing phases and elements may have used any of our builds. Put on one zero, their energies agreed within 0.13 meV per atom in nine of ten, but about one magnetic run in fifty ended in another state."}, "notes": ["A learned potential took the relaxation's first steps, and DFT finished it. No distortion of lower symmetry was looked for, except any that an order of spins or orbitals brings, so the crystal may be unstable against one.", "The values with spin–orbit coupling rest on a further run, with no atom moved. All the others leave it out.", "The hull is built from a list of measured and predicted phases of these elements, in the same method. Most of those were relaxed by a learned potential and then loosely by DFT, which in a few left the potential's cell as it was.", "In our tests the cohesive energies of 22 transition metals missed by 0.4 eV per atom on average, and a compound carries its elements' errors in proportion.", "A label such as O1 counts that element's sites, in the structure's order.", "The formation energy is relative to fcc Ag, bcc Ba, bcc Ta and O₂ molecules.", "Our list of phases has no other structure of this formula, so none was compared.", "r²SCAN puts Cu's and Ag's filled d levels too high, so such a compound's gap is typically 0.8 to 1.5 eV too narrow, and can close."], "structure": {"cell": {"a": 3.998, "c": 21.282}, "sites": [["Ag", "4d", 0, 0.5, 0.25], ["Ba", "2a", 0, 0, 0], ["Ta", "4e", 0, 0, 0.3997], ["O", "2b", 0, 0, 0.5], ["O", "4e", 0, 0, 0.3109], ["O", "8g", 0, 0.5, 0.0928]], "relaxed_in": "r²SCAN", "before_relaxation": {"source": "a calculated one from the Alexandria database", "space_group": "I4/mmm", "cell": {"a": 4.034, "c": 21.628}, "sites": [["Ag", "4d", 0, 0.5, 0.25], ["Ba", "2a", 0, 0, 0], ["Ta", "4e", 0, 0, 0.4004], ["O", "2b", 0, 0, 0.5], ["O", "4e", 0, 0, 0.312], ["O", "8g", 0, 0.5, 0.0923]]}}, "values": {"formation_energy_eV_per_atom": -2.429, "energy_above_hull_meV_per_atom": 71, "cohesive_energy_eV_per_atom": 6.06, "band_gap_eV": 1.57, "gap_is_direct": false, "least_direct_gap_eV": 1.79, "density_g_per_cm3": 8.07, "volume_Å3_per_atom": 14.17, "magnetic_order": "none", "formation_energy_with_spin_orbit_eV_per_atom": -2.425, "band_gap_with_spin_orbit_eV": 1.53, "least_direct_gap_with_spin_orbit_eV": 1.7, "dimensions_of_bonding": 3, "is_polar": false, "nearest_neighbours_Å": {"Ta–O": 1.89, "Ag–O": 2.38, "Ba–O": 2.81}, "neighbours": {"Ag": "4 O at 2.38 Å and 4 Ag at 2.83 Å [AgO₄ tetrahedron, angles 107 to 114°]", "Ba": "12 O (8 at 2.81 and 4 at 2.83 Å) [BaO₁₂ cuboctahedron]", "Ta": "6 O (1 at 1.89, 4 at 2.01 and 1 at 2.14 Å) [TaO₆ octahedron, uneven bonds, angles 85 to 95°]", "O1": "2 Ta at 2.14 Å (180° apart) and 4 Ba at 2.83 Å", "O2": "1 Ta at 1.89 Å and 4 Ag at 2.38 Å", "O3": "2 Ta at 2.01 Å (171° apart) and 2 Ba at 2.81 Å"}, "shortest_distances_of_other_pairs_Å": {"Ba–Ta": 3.54, "Ag–Ta": 3.76, "Ba–Ba": 4.0, "Ta–Ta": 4.0}, "lowest_mixture_of_other_formulas": [{"formula": "BaTa2O6", "space_group": "Pbam", "share_of_atoms": 0.75, "formation_energy_eV_per_atom": -3.283, "structure_is_by_analogy": true}, {"formula": "Ag2O", "space_group": "Pn-3m", "share_of_atoms": 0.25, "formation_energy_eV_per_atom": -0.148, "structure_is_from": "the Materials Project"}], "energy_above_that_mixture_meV_per_atom": 71}, "notes_on_the_results": {"notes": ["Through its 4 O, Ag shares edges with 4 Ag, and corners with 4 Ag (Ag–O–Ag 114°) and 4 Ta. Through its 12 O, Ba shares faces with 4 Ba and 8 Ta, and corners with 4 Ba. Through its 6 O, Ta shares faces with 4 Ba, and corners with 4 Ag and 5 Ta (Ta–O–Ta 171 to 180°).", "No moments survive from a start with parallel spins.", "The band gap is indirect, from a point near k = (0.32, 0, 1) to Γ. The least direct gap lies at Γ. Here k is in the reciprocal axes of the conventional cell."]}, "run_times": {"relaxation_and_ground_state": ["The learned potential PET-MAD, first guess at the structure, which DFT may not use (12 atoms): 18 s on 4 vCPUs (AMD EPYC).", "r²SCAN single point, 3 runs (12 atoms): from 7 s (49 k-points) to 11 s (256 k-points) on 4 vCPUs (AMD EPYC), summing to 26 s.", "r²SCAN relaxation (12 atoms, 64 k-points, 5 steps): 12 s on 4 vCPUs (AMD EPYC).", "r²SCAN single point with band energies, 2 runs (12 atoms, 64 k-points): 10 s (bands at 12 k-points) and 13 s (bands at 52 k-points) on 4 vCPUs (AMD EPYC).", "r²SCAN+SOC single point with band energies (12 atoms, 49 k-points, bands at 10 k-points): 16 s on 4 vCPUs (AMD EPYC).", "Together these used 6.3 vCPU-minutes."]}}